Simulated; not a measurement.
{"formula": "CeAg2CuCl8", "space_group": "P-1", "property": "orbital make-up of the electronic states", "method": {"name": "r²SCAN+U+rVV10 (U = 3 eV on Cu), with Löwdin's projections of the states", "program": "our DFT code", "known_error": "In our tests on eleven compounds of Cr to Ni, VASP's U, which acts on other orbitals than our DFT code's, gave the d states 1 to 9 points more of the valence edge, in one made the lowest empty state another band's, and moved the d states' centre up by up to 0.4 eV and the anion's p down by up to 0.6 in the five where those were compared, while another choice of orbitals often changes a share by 10 to 60% of itself."}, "notes": ["Our DFT code projects the states on free atoms' orbitals, made orthogonal by Löwdin's method, and our own script averages over energy, so counts and shares are approximate.", "A shell's centre is the mean energy of the middle 80% of its filled states, over all its element's atoms, and its marks are the means around their 10% and 90% points. Its count includes its share of the bonds, so a formally empty shell has one too.", "Energies are from the valence-band top, and states are counted down to −12 eV, or −17 for Ce 5d and Cl 3p. A shell may have gaps between its marks, so its centre is a mean and needn't be a level. Weight in a distant band can pull a mark far out, and the centre too.", "The U lowers the filled states of the shell that it acts on and raises the empty ones, so these figures depend on its size.", "The shares of the highest filled and the lowest empty state are means over any states that are degenerate with them. Those within 0.3 eV can differ, since a flatter band nearby can outweigh that state.", "The rest of the states lies in shells that aren't named, such as most elements' outer s, or in no orbital, as between the atoms. Most metals' empty p shells aren't projected on, so their neighbours' counts and shares take in part of that weight.", "The d shell of Ce is wide enough to take in part of the neighbours' states, so its weight in the filled states can be too high.", "These states are calculated without spin–orbit coupling, which would split Ce 4f.", "The remaining notes are on the crystal's structure and ground state.", "In our tests on five chlorides and bromides, the gap in r²SCAN with a U was up to 1.5 eV too narrow.", "r²SCAN+U+rVV10 can choose the wrong magnetic order, or give one to a crystal that really has none.", "Where Cu is beyond divalent, the gap and the moments can be false: r²SCAN with a U gave both to LaCuO₃, whose films are paramagnetic metals (Wang et al., arXiv:2504.07369, 2025)."], "caution": "The crystal's structure or ground state is in some doubt; see the notes after the results.", "values": {"filled_shells": {"Ag 4d": {"electrons_per_atom": 9.8, "centre_eV": -2.01, "lower_mark_eV": -3.7, "upper_mark_eV": -0.5}, "Ce 5d": {"electrons_per_atom": 1.9, "centre_eV": null, "lower_mark_eV": null, "upper_mark_eV": -1.6}, "Ce 4f": {"electrons_per_atom": 1.0, "centre_eV": -1.62, "lower_mark_eV": -3.2, "upper_mark_eV": -0.3}, "Cu 3d": {"electrons_per_atom": 9.4, "centre_eV": -3.56, "lower_mark_eV": -4.9, "upper_mark_eV": -1.8}, "Cl 3p": {"electrons_per_atom": 5.4, "centre_eV": -2.67, "lower_mark_eV": -4.3, "upper_mark_eV": -0.9}}, "shares_within_0.3_eV_of_the_valence_band_top_percent": {"Cl 3p": 50, "Ag 4d": 40, "Ce 4f": 4, "Cu 3d": 3, "Ce 5d": 1, "the rest": 2}, "shares_within_0.3_eV_of_the_conduction_band_bottom_percent": {"Ce 4f": 88, "Cl 3p": 6, "Cu 3d": 4, "Ag 4d": 1, "the rest": 1}, "shares_of_the_highest_filled_state_percent": {"Cl 3p": 49, "Ag 4d": 39, "Ce 4f": 7, "Cu 3d": 3, "Ce 5d": 1, "the rest": 2}, "shares_of_the_lowest_empty_state_percent": {"Ce 4f": 51, "Cu 3d": 25, "Cl 3p": 18, "Ag 4d": 4, "the rest": 3}}, "structure": {"cell": {"a": 6.034, "b": 6.284, "c": 7.644, "alpha": 87.68, "beta": 87.86, "gamma": 86.24}, "sites": [["Ag", "2i", 0.508, 0.5122, 0.7239], ["Ce", "1a", 0, 0, 0], ["Cu", "1b", 0, 0, 0.5], ["Cl", "2i", 0.2215, 0.146, 0.2684], ["Cl", "2i", 0.2567, 0.1614, 0.7545], ["Cl", "2i", 0.2571, 0.6485, 0.0038], ["Cl", "2i", 0.2275, 0.6908, 0.5032]], "relaxed_in": "r²SCAN+U+rVV10 (U = 3 eV on Cu)", "starting_structure": "a calculated one from the Alexandria database"}, "ground_state": {"method": "r²SCAN+U+rVV10", "program": "our DFT code", "energy_above_hull_meV_per_atom": 44, "magnetic_order": "antiferromagnetic"}, "notes_on_the_results": {"notes": ["Part of Ce 5d lies far down, among the s bands, which pull its lower mark down to −15.0 eV, and can pull its centre too, which comes out at −5.08 eV, so neither is given as a value.", "The remaining notes are on the crystal's structure and ground state.", "The crystal's relaxation moved far from the starting structure.", "The electrons with a U may settle in several states, and this is the lowest that a search found in this cell."]}, "run_times": {"this_property": ["Our DFT code, r²SCAN+U+rVV10 single point with density of states (24 atoms, 60 k-points, 360-point k-mesh for the density of states, spin-polarised): 4.3 min on 16 vCPUs (Intel Xeon)."]}}